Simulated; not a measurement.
{"formula": "ScAuAl", "space_group": "P-62m", "property": "Bader charges", "method": {"name": "r²SCAN, with Bader's analysis of the density", "program": "our DFT code", "known_error": "In our tests on over 100 crystals, our DFT code's and VASP's mean charges of an element differed by 0.01 e in the median, and by about 0.3 e at most, in perchlorates, where our DFT code's match a calculation with all the electrons."}, "notes": ["Sites are numbered by element in the order of the structure's list, and are given only where an element's atoms differ by 0.05 e or more.", "A Bader charge is not an oxidation state: in a salt it's usually smaller, and in an alloy it also counts how the atoms share the space.", "Our own script averages the atoms' charges, and gives any maximum of the density on a bond between two like atoms of a non-metal or metalloid to those atoms.", "Electrons between the atoms, as in an electride, count as an atom's unless the density has a maximum there.", "The values leave out spin–orbit coupling."], "values": {"mean_charges_e": {"Sc": 1.63, "Au": -2.98, "Al": 1.35}, "charges_of_unlike_sites_e": {"Au1": -3.4, "Au2": -2.78}, "mean_basin_volumes_Å3": {"Sc": 11.3, "Au": 33.5, "Al": 10.6}}, "structure": {"cell": {"a": 7.081, "c": 3.824}, "sites": [["Sc", "3f", 0.41, 0, 0], ["Au", "1a", 0, 0, 0], ["Au", "2d", "1/3", "2/3", 0.5], ["Al", "3g", 0.747, 0, 0.5]], "relaxed_in": "r²SCAN", "starting_structure": "a calculated one from the Open Quantum Materials Database"}, "ground_state": {"method": "r²SCAN", "program": "our DFT code", "energy_above_hull_meV_per_atom": 0, "magnetic_order": "none"}, "run_times": {"this_property": ["Our DFT code, r²SCAN single point with Bader charges (9 atoms, 637 k-points): 23 s on 4 vCPUs (AMD EPYC)."]}}